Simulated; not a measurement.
{"formula": "NaP5", "space_group": "Pnma", "property": "band gap", "method": {"name": "HSE06, without phonons or spin–orbit coupling, but for the values that name the coupling", "program": "dft", "known_error": "In our tests on 150 semiconductors to which it gave 1 to 4 eV, HSE06 missed the measured gap by 0.3 eV on average, and was up to about 1 eV too narrow in ionic ones."}, "notes": ["HSE06's band edges were sought on its k-mesh, at points where the ground state's bands lie at or near their edges, and where its own levels pointed to a narrower gap. So a place that symmetry doesn't fix is usually taken from those bands, and is only rough.", "Coordinates of k are in the reciprocal axes of the conventional cell.", "The remaining notes are on the crystal's structure and ground state.", "The measured crystal that matches it was made under high pressure, and may be only metastable at normal pressure."], "values": {"band_gap_eV": 2.06, "gap_type": "indirect, but nearly direct", "valence_top_at": "near k = (0.25, 0, 0.33)", "conduction_bottom_at": "near k = (0.19, 0, 0.42)", "least_direct_gap_eV": 2.07, "least_direct_gap_at": "near k = (0.17, 0, 0.39)", "band_gap_with_spin_orbit_eV": 2.06}, "structure": {"cell": {"a": 10.988, "b": 6.54, "c": 7.042}, "sites": [["Na", "4c", 0.0745, 0.25, 0.0948], ["P", "4c", 0.1898, 0.25, 0.479], ["P", "4c", 0.3136, 0.25, 0.9336], ["P", "4c", 0.36, 0.25, 0.6329], ["P", "8d", 0.0827, 0.513, 0.5919]], "relaxed_in": "r²SCAN", "starting_structure": "a measured one from the Crystallography Open Database"}, "ground_state": {"method": "r²SCAN", "program": "dft", "energy_above_hull_meV_per_atom": 10, "band_gap_eV": 1.59, "magnetic_order": "none"}, "notes_on_the_results": {"notes": ["At their nearest, the two edges' k-points lie 0.08 Å⁻¹ apart.", "Spin–orbit coupling doesn't change the gap in r²SCAN on this structure, and so is taken not to change HSE06's."]}, "run_times": {"this_property": ["HSE06 single point with band energies (24 atoms, 24 k-points, bands at 8 k-points): 31 s on 32 vCPUs (AMD EPYC).", "r²SCAN+SOC single point with band energies (24 atoms, 24 k-points, with a search for the band edges over many further k-points): 23 s on 16 vCPUs (AMD EPYC).", "Together these used 23 vCPU-minutes.", "Of these, the runs added for a study of the band edges with spin–orbit coupling (methods run: r²SCAN+SOC) used 6.1 vCPU-minutes.", "A calculation may also rest on runs that weren't added for it."]}}